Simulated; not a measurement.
{"formula": "Gd2Cu(SeO3)4", "space_group": "P2_1/c", "property": "magnetic ground state among collinear orders", "method": {"name": "r²SCAN", "program": "dft", "known_error": "On compounds whose moments are Gd's in our tests, it told rightly whether a magnet has a net moment or is an antiferromagnet in 74 of 88, and gave a net moment to 14 of the 68 antiferromagnets. Its competing phases and elements may have used any of our builds. Put on one zero, their energies agreed within 0.13 meV per atom in nine of ten, but about one magnetic run in fifty ended in another state."}, "notes": ["The moments are spins alone, and a site's is that within a sphere whose radius is about 0.4 of its atom's shortest bond.", "A label such as O1 counts that element's sites, in the structure's order."], "caution": "Some of these results are doubtful; see the notes after them.", "values": {"magnetic_order": "ferrimagnetic", "kind_of_order_is_decided_in_this_method": false, "net_moment_μB_per_formula_unit": 13.0, "magnetisation_T": 0.54, "site_moments_μB": {"Gd": 6.9, "Cu": -0.67, "O1": -0.07, "O2": -0.08}, "list_of_orders": [{"order": "spins opposed in none of the Cu–Cu pairs at 5.35 Å, all of the Gd–Gd pairs at 3.92 Å, none at 4.26 Å and all of the Cu–Gd pairs at 4.33 Å", "energy_meV_per_magnetic_atom": -0.2}, {"order": "the ground state's order (spins opposed in none of the Cu–Cu pairs at 5.35 Å, none of the Gd–Gd pairs at 3.92 Å, none at 4.26 Å and all of the Cu–Gd pairs at 4.33 Å)", "energy_meV_per_magnetic_atom": -0.2}, {"order": "spins opposed in none of the Cu–Cu pairs at 5.35 Å, all of the Gd–Gd pairs at 3.92 Å, none at 4.26 Å and half of the Cu–Gd pairs at 4.33 Å", "energy_meV_per_magnetic_atom": -0.1}, {"order": "spins opposed in all of the Cu–Cu pairs at 5.35 Å, all of the Gd–Gd pairs at 3.92 Å, all at 4.26 Å and all of the Cu–Gd pairs at 4.33 Å", "energy_meV_per_magnetic_atom": 0.0}, {"order": "parallel spins", "energy_meV_per_magnetic_atom": 0}]}, "structure": {"cell": {"a": 10.559, "b": 6.918, "c": 8.16, "beta": 110.34}, "sites": [["Gd", "4e", 0.4172, 0.1623, 0.264], ["Cu", "2a", 0, 0, 0], ["Se", "4e", 0.1372, 0.1651, 0.38], ["Se", "4e", 0.3123, 0.6766, 0.3642], ["O", "4e", 0.0562, 0.1186, 0.8256], ["O", "4e", 0.1542, 0.1126, 0.1816], ["O", "4e", 0.3023, 0.2241, 0.4728], ["O", "4e", 0.3435, 0.6136, 0.5733], ["O", "4e", 0.3913, 0.5078, 0.2796], ["O", "4e", 0.4384, 0.6512, 0.9096]], "relaxed_in": "r²SCAN", "starting_structure": "a measured one from the Crystallography Open Database"}, "ground_state": {"method": "r²SCAN", "program": "dft", "energy_above_hull_meV_per_atom": 0}, "notes_on_the_results": {"notes": ["By their coarse meshes of k-points, the list's energies can be several meV off.", "The lowest orders that were compared lie within 1 meV per magnetic atom of each other, so in this method the crystal would order only below about 10 K, if at all, unless other pairs of spins couple more strongly.", "The magnetic order is undecided, since the lowest states are too close to rank with confidence. One of them has a net moment of 1.0 μB per formula unit, and the values are for another. Spins are parallel out to 4.27 Å, and opposed in all of the Cu–Gd pairs at 4.33 Å and in none of the Cu–Cu pairs at 5.35 Å.", "This is the lowest state found from 19 collinear starts. The list's distances and energies, per Gd or Cu atom, are from rougher runs with fewer k-points, on the structure relaxed from parallel spins. With the full k-points, and relaxed only where that promised a gain, this state lies 0.2 meV per Gd or Cu atom below parallel spins. Relaxing this order promised next to no gain, so its structure is the one to which the parallel start relaxed. In the rougher runs, an opposed order at +0.6 meV per Gd or Cu atom has a gap in r²SCAN that is 0.22 eV wider than parallel spins'. The list leaves out further states, from −0.1 up.", "Without a U, the gap in r²SCAN of a compound with moments on an open d shell can be several times too narrow."]}}